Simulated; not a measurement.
{"formula": "LuRu4B4", "space_group": "I4_1/acd", "property": "relaxed structure and formation energy", "method": {"name": "r²SCAN", "program": "dft", "known_error": "On alloys and other crystals with few anions or none in our tests, it missed measured formation enthalpies by 0.05 eV per atom and volumes by 1.5% on average. Its competing phases and elements may have used any of our builds. Put on one zero, their energies agreed within 0.13 meV per atom in nine of ten, but about one magnetic run in fifty ended in another state."}, "notes": ["A learned potential took the relaxation's first steps, and DFT finished it. No distortion of lower symmetry was looked for, except any that an order of spins or orbitals brings, so the crystal may be unstable against one.", "The hull is built from a list of measured and predicted phases of these elements, in the same method. Most of those were relaxed by a learned potential and then loosely by DFT, which in a few left the potential's cell as it was.", "In our tests the cohesive energies of 22 transition metals missed by 0.4 eV per atom on average, and a compound carries its elements' errors in proportion.", "The states at the Fermi level are averaged over about 0.1 eV.", "The formation energy is relative to hcp Lu (ferromagnetic in r²SCAN, unlike the real metal; the moments lower that metal by about 25 meV per Lu atom), hcp Ru and α-rhombohedral B."], "values": {"formation_energy_eV_per_atom": -0.518, "energy_above_hull_meV_per_atom": 0, "cohesive_energy_eV_per_atom": 6.55, "band_gap_eV": 0.0, "states_at_fermi_level_per_eV_per_atom": 0.78, "unenhanced_sommerfeld_coefficient_mJ_per_K2_per_mol_of_atoms": 1.83, "density_g_per_cm3": 10.08, "volume_Å3_per_atom": 11.39, "magnetic_order": "none", "dimensions_of_bonding": 3, "is_polar": false, "nearest_neighbours_Å": {"B–B": 1.79, "Ru–B": 2.12, "Lu–Ru": 2.88}, "neighbours": {"Lu": "12 Ru (4 at 2.88, 4 at 3.14 and 4 at 3.20 Å) and 12 B (4 at 2.93, 4 at 3.00 and 4 at 3.19 Å)", "Ru": "5 B at 2.12 to 2.27 Å, 6 Ru at 2.71 to 3.08 Å and 3 Lu (1 at 2.88, 1 at 3.14 and 1 at 3.20 Å)", "B": "1 B at 1.79 Å, 5 Ru at 2.12 to 2.27 Å and 3 Lu (1 at 2.93, 1 at 3.00 and 1 at 3.19 Å)"}, "lowest_mixture_of_other_formulas": [{"formula": "Lu2Ru5B4", "space_group": "Pbam", "share_of_atoms": 0.407, "formation_energy_eV_per_atom": -0.592, "structure_is_by_analogy": true}, {"formula": "RuB", "space_group": "P-6m2", "share_of_atoms": 0.37, "formation_energy_eV_per_atom": -0.356, "structure_is_by_analogy": true}, {"formula": "LuRu2B3", "space_group": "Cmcm", "share_of_atoms": 0.222, "formation_energy_eV_per_atom": -0.638, "structure_is_by_analogy": true}], "energy_above_that_mixture_meV_per_atom": -4}, "measured": ["Measured at an unlisted temperature: a = 7.419 Å and c = 14.955 Å (Johnston, Solid State Communications, 1977; COD 1511476). The relaxed volume is 0.3% smaller. In the measured cell, the relaxed fractional coordinates put every atom within 0.13 Å of its measured place. One B atom's nearest neighbours in the measured crystal include B at 1.54 Å, and in the relaxed one those two lie 1.79 Å apart.", "The measured superconducting critical temperature is 2.06 K (quoted by Buzea and Yamashita, arXiv:cond-mat/0108265, 2001).", "Measured: band gap 0 eV (B4LuRu4 type, a metal, no gap).", "Measured: density 10.03 g/cm³ (measured density).", "Measured: volume 11.43 Å³/atom (diffraction)."], "structure": {"origin_choice": 2, "cell": {"a": 7.409, "c": 14.945}, "sites": [["Lu", "8b", 0, 0.25, 0.125], ["Ru", "32g", 0.115, 0.1, 0.4367], ["B", "32g", 0.1393, 0.0822, 0.2938]], "relaxed_in": "r²SCAN", "before_relaxation": {"source": "a measured one from the Crystallography Open Database", "space_group": "I4_1/acd", "origin_choice": 2, "cell": {"a": 7.419, "c": 14.955}, "sites": [["Lu", "8b", 0, 0.25, 0.125], ["Ru", "32g", 0.112, 0.1, 0.438], ["B", "32g", 0.139, 0.068, 0.289]]}}, "notes_on_the_results": {"notes": ["Learned potentials relaxed some other structures of this formula and put them higher, and DFT didn't calculate them, so one may still be lower. The nearest is in space group P4_2/n, and is estimated to lie about 15 meV per atom higher.", "The relaxed crystal is itself among the listed phases, one from the Materials Project, and the Materials Project or the COD lists a sample in its space group.", "No lower state came from starting with parallel or opposed spins."]}, "run_times": {"relaxation_and_ground_state": ["The learned potential PET-MAD, first guess at the structure, which DFT may not use (36 atoms): 13 s on 4 vCPUs (AMD EPYC).", "r²SCAN single point, 2 runs (36 atoms): 20 s (75 k-points, light settings) and 28 s (3×3×3 k-mesh, spin-polarised) on 4 vCPUs (AMD EPYC).", "r²SCAN single point, 11 runs: from 13 s (36 atoms, 75 k-points, spin-polarised, light settings) to 44 s (72 atoms, 64 k-points, spin-polarised, light settings) on 16 vCPUs (AMD EPYC), summing to 3.5 min.", "r²SCAN relaxation (36 atoms, 5×5×5 k-mesh, 5 steps): 19 s on 16 vCPUs (AMD EPYC).", "r²SCAN single point with band energies (36 atoms, 147 k-points, bands at 70 k-points): 31 s on 16 vCPUs (AMD EPYC).", "Together these used 74 vCPU-minutes."]}}